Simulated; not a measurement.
{"formula": "PrInO3", "space_group": "Pnma", "property": "electronic permittivity and Born charges", "method": {"name": "HSE06 perturbation theory, with the ions held, on the structure from r²SCAN", "program": "our DFT code", "known_error": "In our tests of HSE06 on 19 crystals without moments, the electronic permittivity was typically 2% from the measured one, and at worst 35% too low, but no tested crystal had 4f in the core."}, "notes": ["The indices and the reflectance, at normal incidence, hold well below the gap and above the vibrations, and the polarisability is by Clausius and Mossotti's relation. A single permittivity is a mean over directions, and the single index and the reflectance follow from the mean electronic permittivity. The principal indices are listed lowest first, and the birefringence is their spread.", "Tensors have x along a and y in the plane of a and b, and a Born tensor is that of the atom at its site's listed position, with a row for each direction of the field. An element's sites are numbered in the structure's order.", "The structure's stability wasn't tested in HSE06.", "The remaining notes are on the crystal's structure and ground state.", "Pr is calculated as trivalent, with its 4f electrons held in the core, so their moment and levels are left out. Its PAW file is pslibrary's, regenerated with an added f projector that was set by agreement with VASP.", "Pr's filled 4f level can really lie above the anions' bands, and narrow the gap greatly.", "The gap in r²SCAN is usually too narrow, unless a real 4f level lies inside it."], "caution": "Some of these results are doubtful; see the notes after them.", "structure": {"cell": {"a": 5.958, "b": 8.205, "c": 5.676}, "sites": [["Pr", "4c", 0.0606, 0.25, 0.4812], ["In", "4a", 0, 0, 0], ["O", "4c", 0.4526, 0.25, 0.6182], ["O", "8d", 0.1971, 0.5618, 0.6945]], "relaxed_in": "r²SCAN", "starting_structure": "a calculated one from the Materials Project"}, "values": {"electronic_permittivity": 4.2, "refractive_index": 2.05, "principal_refractive_indices": [2.021, 2.061, 2.065], "birefringence": 0.043, "reflectance_below_the_gap": 0.118, "electronic_polarisability_Å3_per_formula_unit": 8.55, "electronic_permittivity_tensor": [[4.25, 0, 0], [0, 4.09, 0], [0, 0, 4.26]], "born_charges_e": [{"site": "Pr", "mean": 3.96, "tensor": [[4.11, 0, 0.1], [0, 3.62, 0], [0.26, 0, 4.15]]}, {"site": "In", "mean": 3.39, "tensor": [[3.42, -0.11, 0.11], [-0.07, 3.39, 0.03], [0.13, 0.12, 3.35]]}, {"site": "O1", "mean": -2.47, "tensor": [[-2.21, 0, -0.46], [0, -2.53, 0], [-0.45, 0, -2.66]]}, {"site": "O2", "mean": -2.44, "tensor": [[-2.66, 0.17, 0.09], [0.22, -2.24, -0.04], [0.07, -0.06, -2.42]]}]}, "ground_state": {"method": "r²SCAN", "program": "our DFT code", "energy_above_hull_meV_per_atom": 0, "magnetic_order_without_4f_moments": "none"}, "notes_on_the_results": {"notes": ["The field's k-mesh was a little too coarse. So HSE06's response is corrected by two thirds of the change that r²SCAN shows from that mesh to a converged one, since HSE06's electronic permittivity changed by about that share in our tests. Uncorrected, the mean electronic permittivity is 4.13.", "The remaining notes are on the crystal's structure and ground state.", "Learned potentials relaxed some other structures of this formula and put them higher, and DFT didn't calculate them, so one may still be lower."]}, "run_times": {"this_property": ["Our DFT code, HSE06 single point (20 atoms, 8 k-points): 30 s on 16 vCPUs (AMD EPYC).", "Our DFT code, HSE06 DFPT permittivity and Born charges with their ground state (20 atoms, 8 k-points): 7.2 min on 16 vCPUs (AMD EPYC).", "Our DFT code, r²SCAN DFPT permittivity and Born charges with their ground state, 2 runs (20 atoms): 2.0 min (8 k-points) and 7.0 min (36 k-points, 144-point k-mesh for the field's response in a reduced basis) on 4 vCPUs.", "Together these used 2.7 vCPU-hours."]}}